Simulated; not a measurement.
{"formula": "PtSe2", "space_group": "P-3m1", "property": "the optical frequencies, with the atoms that move in each", "method": {"name": "lattice dynamics at Γ, starting from the crystal as relaxed in OFR2", "program": "VASP 6.6.1", "run_in": "OFR2", "as_run": ["VASP calculated the vibrations at Γ from displacements in OFR2, for the relaxed crystal."], "in_general": "The harmonic frequencies at the zone centre of the primitive cell are calculated in the ground state's own method and magnetic order, for a metal or an insulator. They leave out the longitudinal shift, anharmonicity and the rest of the zone, so they can't show that a crystal is stable. Against 15 or more crystals' measurements, r²SCAN's and HSE06's highest frequency was typically 2 or 3% off, more if soft. Our DFT code gives the force constants, or VASP the forces on displaced atoms, from which our own scripts take them. The scripts impose the crystal's symmetry and the acoustic sum rule, and find the modes."}, "notes": ["VASP calculated the vibrations at Γ from displacements in OFR2, for the relaxed crystal."], "structure": {"cell": {"a": 3.734, "c": 5.209}, "sites": [["Pt", "1a", 0, 0, 0], ["Se", "2d", "1/3", "2/3", 0.2477]], "relaxed_in": "OFR2", "starting_structure": "a measured one from the Crystallography Open Database"}, "values": {"lowest_optical_vibration_at_Γ_in_cm⁻¹": 172, "highest_vibration_at_Γ_without_the_longitudinal_shift_in_cm⁻¹": 224}, "notes_on_the_results": {"notes": ["Optical vibrations at Γ in cm⁻¹, each with the element that has the largest share of its kinetic energy: 172 (×2, 100% Se), 201 (100% Se), 212 (×2, 55% Se), 224 (55% Se).", "Each element's frequency in cm⁻¹, if one of its atoms moved in every primitive cell, all in step, with the other atoms held, as a root mean square over sites and directions: Pt 144 and Se 172. That leaves out the forces between an atom and its own copies, the nearest 3.7 Å away, so an atom that moved alone could be far faster. The root mean square of all the frequencies at Γ, with the three acoustic ones as zero, is 163 cm⁻¹."]}, "run_times": {"this_calculation": ["VASP, OFR2 forces in one displaced cell for Γ phonons, 3 runs (3 atoms, 3,900 k-points): 4.8 to 5.9 min each on 16 vCPUs (AMD EPYC), summing to 16 min."]}}